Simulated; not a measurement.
{"formula": "TlTbSe2", "space_group": "R-3m", "property": "band gap", "method": {"name": "HSE06, without phonons or spin–orbit coupling, but for the values that name the coupling", "program": "our DFT code", "known_error": "In our tests on six semiconductors with 4f electrons in the core, HSE06's gap was narrower than the measured one, mostly an edge of absorption, by 0.35 eV on average and by up to 0.6."}, "notes": ["Real 4f levels can lie within the gap, and absorb light below it.", "Coordinates of k are in the reciprocal axes of the conventional cell.", "The remaining notes are on the crystal's structure and ground state.", "Tb is calculated as trivalent, with its 4f electrons held in the core, so their moment and levels are left out. Its PAW file is pslibrary's, regenerated with an added f projector that was set by agreement with VASP.", "The ground state's values with spin–orbit coupling are our DFT code's without it, plus the changes that VASP finds in r²SCAN, since our DFT code can't add it with our PAW files that hold 4f electrons in the core."], "values": {"band_gap_eV": 1.72, "gap_type": "indirect", "valence_top_at": "zone-boundary point k = (0, 0, 1.5)", "conduction_bottom_at": "zone-boundary point k = (0, 0.5, 1)", "least_direct_gap_eV": 2.52, "least_direct_gap_at": "zone-boundary point k = (0, 0, 1.5)", "band_gap_with_spin_orbit_eV": 1.68, "least_direct_gap_with_spin_orbit_eV": 2.35}, "structure": {"cell": {"a": 4.147, "c": 23.076}, "sites": [["Tl", "3a", 0, 0, 0], ["Tb", "3b", 0, 0, 0.5], ["Se", "6c", 0, 0, 0.2356]], "relaxed_in": "r²SCAN+rVV10", "starting_structure": "a calculated one from the Materials Project"}, "ground_state": {"method": "r²SCAN+rVV10", "program": "our DFT code", "energy_above_hull_meV_per_atom": 0, "band_gap_eV": 1.41, "band_gap_with_spin_orbit_eV": 1.37, "magnetic_order_without_4f_moments": "none"}, "notes_on_the_results": {"notes": ["The gap with spin–orbit coupling is HSE06's, less the 0.04 eV that the coupling takes from the gap in VASP's r²SCAN on this structure. That is only an estimate. The least direct gap with it is estimated in the same way. The coupling can't be added in our DFT code, since our PAW files with 4f electrons in the core are only scalar-relativistic."]}, "run_times": {"this_property": ["Our DFT code, HSE06 single point with band energies (4 atoms, 196 k-points, bands at 3 k-points): 59 s on 16 vCPUs (AMD EPYC)."]}}